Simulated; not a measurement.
{"material": "Ca(001) on Al-ended Ti₂AlC(0001) (211 MAX structure)", "family": "metal films on conducting carbides and nitrides", "design": {"metal": "Ca(001)", "substrate": "Ti2AlC(0001):Al"}, "interface": "Ca(001) on Al-ended Ti₂AlC(0001) (211 MAX structure)", "metal_structure": "fcc", "model": "A clean film on a clean face, at 0 K. It is strained to a common cell with at least six of its atoms to a layer, and never to a smaller one or a multiple of that, even where the two lattices match, so it usually meets the face at many different sites. The work of adhesion is the work to part them, or twice the metal's surface energy if that is less. The contact angle follows from it by the Young–Dupré equation.", "method": "r²SCAN+rVV10 with PAW at 450 eV, in the DFT code. The learned potential PET-MAD searched for the face's reconstruction and the film's placing, and DFT relaxed the lowest that it found, with the ceramic's lower half held and the film's outer layers rigid. There is no dipole correction. Each material's crystal and surface energy, and an insulator's band edges, were calculated once beforehand, and aren't among this design's timed runs.", "check_against_measurements": {"summary": "The work of adhesion was compared with published wetting, mostly read at second hand (Samsonov 1980, Xiao 1996, Nicholas 1998, Frage 2002, and others). Nearly all is of liquid drops, whose works were divided by 0.78, the median ratio of the liquids' measured tensions to the calculated surface energies. Only six pairs on these crystals were scored, too few for a verdict. Changes between Ag, Cu, Co and Ni on TiN were 0.89 J/m² off, against 1.68 for predicting none. The one change of substrate was 2.7 J/m² off, against a single doubtful angle for Co on ZrN, so the least change is supported only for a change of metal. On TiN and TiC, Ag, Cu, Co and Sn came out 0.5 to 1.2 J/m² too high. Pairs that reacted in the laboratory or were disputed were left out, though some are allowed here, such as Co on TiC. The angle was not scored, and the height is unchecked. Those six are all on the rock salt structure. Two that were found later, Cu on Mo₂C and Ag on Ti₂SnC, were missed by 0.1 and 0.2 J/m². The second was calculated to wet fully, so its value is just twice silver's surface energy. The other structures are unchecked, as are films of Sb, Bi and compounds.", "properties": {"work of adhesion": {"bar": "missed, with an error in a change of 1.30 J/m² where at most 0.45 was allowed, on 4 independent changes where 8 were needed", "least_change_taken_as_resolved": "1.5 J/m²"}}}, "warnings": ["This face's ending names its highest atoms, or an ionic crystal's highest cation, which needn't make up its whole outer plane."], "work_of_adhesion_J_per_m2": 1.1, "work_to_part_J_per_m2": 1.35, "work_to_part_before_sides_relax_J_per_m2": 1.45, "work_to_part_by_PET_MAD_J_per_m2": 1.49, "given_back_as_sides_relax_J_per_m2": {"film": 0.03, "ceramic": 0.06}, "contact_angle_degrees": 0, "metal_surface_energy_J_per_m2": 0.55, "ceramic_surface_energy_mean_of_both_faces_J_per_m2": 2.33, "first_layer_above_highest_ceramic_atom_angstrom": 2.68, "first_layer_to_nearest_ceramic_atom": {"Ca–Al": {"least_angstrom": 3.11, "mean_angstrom": 3.14, "film_atoms": 7, "film_atoms_near_the_least": 7, "near_means_within_angstrom": 0.35}, "Ca–Ti": {"least_angstrom": 5.01, "mean_angstrom": 5.06, "film_atoms": 7, "film_atoms_near_the_least": 7, "near_means_within_angstrom": 0.35}, "Ca–C": {"least_angstrom": 6.13, "mean_angstrom": 6.21, "film_atoms": 7, "film_atoms_near_the_least": 7, "near_means_within_angstrom": 0.35}}, "in_the_top_angstrom_of_a_cell_of_the_bare_face": "1 Al", "area_angstrom2": 104.7, "film_principal_strains": [0.0207, -0.048], "angle_as_laid_between_film_shortest_in_plane_bond_and_face_shortest_repeat_degrees": 17.0, "k_mesh": [5, 2, 1], "crystals": ["Ti₂AlC is indexed in P63/mmc, with a = 3.049 Å, c = 13.687 Å, as DFT relaxed it. It started from the Materials Project's entry mp-12990, which PET-MAD relaxed first."], "structure_relaxed_by_PET_MAD": {"cell_angstrom": [[4.574, -2.641, 0.0], [7.624, 18.486, 0.0], [0.0, 0.0, 33.717]], "elements": ["Al", "Al", "Al", "Al", "Al", "Al", "Al", "Al", "Al", "Al", "Al", "Al", "Al", "Ti", "Ti", "Ti", "Ti", "Ti", "Ti", "Ti", "Ti", "Ti", "Ti", "Ti", "Ti", "Ti", "C", "C", "C", "C", "C", "C", "C", "C", "C", "C", "C", "C", "C", "Ti", "Ti", "Ti", "Ti", "Ti", "Ti", "Ti", "Ti", "Ti", "Ti", "Ti", "Ti", "Ti", "Al", "Al", "Al", "Al", "Al", "Al", "Al", "Al", "Al", "Al", "Al", "Al", "Al", "Ti", "Ti", "Ti", "Ti", "Ti", "Ti", "Ti", "Ti", "Ti", "Ti", "Ti", "Ti", "Ti", "C", "C", "C", "C", "C", "C", "C", "C", "C", "C", "C", "C", "C", "Ti", "Ti", "Ti", "Ti", "Ti", "Ti", "Ti", "Ti", "Ti", "Ti", "Ti", "Ti", "Ti", "Ca", "Ca", "Ca", "Ca", "Ca", "Ca", "Ca", "Ca", "Ca", "Ca", "Ca", "Ca", "Ca", "Ca", "Ca", "Ca", "Ca", "Ca", "Ca", "Ca", "Ca", "Ca", "Ca", "Ca", "Ca", "Ca", "Ca", "Ca"], "positions_angstrom": [[6.044, 14.048, 16.909], [9.162, 8.768, 16.907], [7.538, 11.528, 16.888], [7.688, 6.18, 16.91], [6.179, 8.746, 16.887], [6.09, 3.609, 16.913], [4.444, 6.177, 16.894], [4.724, 0.911, 16.922], [3.109, 3.386, 16.916], [2.997, -1.604, 16.906], [1.37, 0.837, 16.906], [9.281, 14.083, 16.908], [7.659, 16.587, 16.921], [7.626, 14.946, 14.648], [6.09, 12.321, 14.621], [9.146, 12.322, 14.636], [4.582, 9.677, 14.642], [7.626, 9.685, 14.639], [3.044, 7.047, 14.624], [6.095, 7.032, 14.643], [6.113, 1.764, 14.65], [4.569, 4.399, 14.637], [4.57, -0.875, 14.629], [3.046, 1.74, 14.654], [10.684, 14.972, 14.651], [1.513, -0.886, 14.627], [9.149, 15.836, 13.484], [7.624, 13.201, 13.477], [10.677, 13.202, 13.486], [6.099, 10.557, 13.476], [9.145, 10.562, 13.472], [4.577, 7.92, 13.478], [7.624, 7.918, 13.482], [3.049, 5.278, 13.478], [6.094, 5.28, 13.474], [1.53, 2.639, 13.485], [4.574, 2.632, 13.488], [4.571, -2.642, 13.476], [3.046, -0.003, 13.476], [6.099, 14.084, 12.329], [9.146, 8.797, 12.328], [7.622, 11.441, 12.326], [7.623, 6.16, 12.329], [6.1, 8.797, 12.33], [6.095, 3.516, 12.33], [4.572, 6.159, 12.327], [4.576, 0.878, 12.334], [3.05, 3.514, 12.335], [3.046, -1.765, 12.329], [1.523, 0.879, 12.33], [9.151, 14.081, 12.333], [7.622, 16.719, 12.333], [7.624, 14.965, 10.059], [6.099, 12.324, 10.059], [9.148, 12.324, 10.059], [4.574, 9.683, 10.059], [7.624, 9.683, 10.059], [3.049, 7.042, 10.059], [6.099, 7.042, 10.059], [6.099, 1.761, 10.059], [4.574, 4.401, 10.059], [4.574, -0.88, 10.059], [3.049, 1.761, 10.059], [10.673, 14.965, 10.059], [1.525, -0.88, 10.059], [6.098, 14.084, 7.792], [9.148, 8.802, 7.792], [7.623, 11.443, 7.792], [7.623, 6.161, 7.792], [6.098, 8.802, 7.792], [6.098, 3.52, 7.792], [4.573, 6.161, 7.792], [4.573, 0.88, 7.792], [3.049, 3.52, 7.792], [10.672, 16.725, 7.792], [1.524, 0.88, 7.792], [9.148, 14.084, 7.792], [7.623, 16.725, 7.792], [9.148, 15.845, 6.618], [7.623, 13.204, 6.618], [10.672, 13.204, 6.618], [6.098, 10.563, 6.618], [9.148, 10.563, 6.618], [4.574, 7.922, 6.618], [7.623, 7.922, 6.618], [3.049, 5.281, 6.618], [6.098, 5.281, 6.618], [1.524, 2.641, 6.618], [4.574, 2.641, 6.618], [12.197, 15.845, 6.618], [3.049, -0.0, 6.618], [7.623, 14.965, 5.5], [6.098, 12.324, 5.5], [9.148, 12.324, 5.5], [4.574, 9.683, 5.5], [7.623, 9.683, 5.5], [3.049, 7.042, 5.5], [6.098, 7.042, 5.5], [6.098, 1.761, 5.5], [4.574, 4.401, 5.5], [4.574, -0.88, 5.5], [3.049, 1.761, 5.5], [10.672, 14.965, 5.5], [9.148, 17.606, 5.5], [8.799, 10.586, 19.576], [9.526, 6.884, 19.616], [11.568, 15.533, 19.575], [12.373, 11.79, 19.608], [14.344, 20.448, 19.602], [15.245, 16.664, 19.576], [18.141, 21.504, 19.579], [11.022, 9.292, 22.56], [7.306, 8.163, 22.565], [13.847, 14.204, 22.557], [10.136, 13.074, 22.563], [16.671, 19.103, 22.564], [12.969, 17.97, 22.557], [15.809, 22.867, 22.561], [8.731, 10.614, 25.443], [9.602, 6.842, 25.443], [11.562, 15.519, 25.443], [12.434, 11.746, 25.443], [14.394, 20.423, 25.443], [15.265, 16.651, 25.443], [18.097, 21.555, 25.443], [11.018, 9.294, 28.217], [7.315, 8.162, 28.217], [13.849, 14.198, 28.217], [10.146, 13.067, 28.217], [16.681, 19.103, 28.217], [12.978, 17.971, 28.217], [15.81, 22.876, 28.217]]}, "structure_relaxed_by_DFT": {"cell_angstrom": [[4.574, -2.641, 0.0], [7.624, 18.486, 0.0], [0.0, 0.0, 33.717]], "elements": ["Al", "Al", "Al", "Al", "Al", "Al", "Al", "Al", "Al", "Al", "Al", "Al", "Al", "Ti", "Ti", "Ti", "Ti", "Ti", "Ti", "Ti", "Ti", "Ti", "Ti", "Ti", "Ti", "Ti", "C", "C", "C", "C", "C", "C", "C", "C", "C", "C", "C", "C", "C", "Ti", "Ti", "Ti", "Ti", "Ti", "Ti", "Ti", "Ti", "Ti", "Ti", "Ti", "Ti", "Ti", "Al", "Al", "Al", "Al", "Al", "Al", "Al", "Al", "Al", "Al", "Al", "Al", "Al", "Ti", "Ti", "Ti", "Ti", "Ti", "Ti", "Ti", "Ti", "Ti", "Ti", "Ti", "Ti", "Ti", "C", "C", "C", "C", "C", "C", "C", "C", "C", "C", "C", "C", "C", "Ti", "Ti", "Ti", "Ti", "Ti", "Ti", "Ti", "Ti", "Ti", "Ti", "Ti", "Ti", "Ti", "Ca", "Ca", "Ca", "Ca", "Ca", "Ca", "Ca", "Ca", "Ca", "Ca", "Ca", "Ca", "Ca", "Ca", "Ca", "Ca", "Ca", "Ca", "Ca", "Ca", "Ca", "Ca", "Ca", "Ca", "Ca", "Ca", "Ca", "Ca"], "positions_angstrom": [[6.024, 14.055, 16.9], [9.191, 8.745, 16.907], [7.5, 11.591, 16.918], [7.734, 6.159, 16.91], [6.218, 8.719, 16.927], [6.068, 3.643, 16.899], [4.364, 6.165, 16.916], [4.774, 0.887, 16.924], [3.146, 3.353, 16.93], [2.975, -1.531, 16.904], [1.303, 0.83, 16.899], [9.327, 14.072, 16.93], [7.71, 16.555, 16.924], [7.623, 14.947, 14.645], [6.088, 12.326, 14.611], [9.144, 12.326, 14.633], [4.583, 9.68, 14.639], [7.628, 9.691, 14.65], [3.042, 7.05, 14.612], [6.093, 7.029, 14.654], [6.114, 1.772, 14.648], [4.566, 4.401, 14.628], [4.569, -0.87, 14.613], [3.043, 1.737, 14.657], [10.689, 14.98, 14.659], [1.512, -0.882, 14.612], [9.148, 15.837, 13.486], [7.622, 13.204, 13.475], [10.676, 13.208, 13.493], [6.1, 10.559, 13.48], [9.141, 10.568, 13.478], [4.578, 7.923, 13.482], [7.623, 7.921, 13.494], [3.046, 5.283, 13.474], [6.09, 5.284, 13.478], [1.531, 2.644, 13.487], [4.572, 2.634, 13.492], [4.568, -2.637, 13.473], [3.042, 0.001, 13.472], [6.096, 14.089, 12.336], [9.143, 8.801, 12.338], [7.622, 11.442, 12.334], [7.622, 6.166, 12.339], [6.103, 8.799, 12.344], [6.092, 3.52, 12.335], [4.574, 6.164, 12.334], [4.575, 0.883, 12.34], [3.05, 3.516, 12.342], [3.044, -1.764, 12.333], [1.523, 0.884, 12.332], [9.152, 14.084, 12.343], [7.62, 16.721, 12.34], [7.624, 14.965, 10.059], [6.099, 12.324, 10.059], [9.148, 12.324, 10.059], [4.574, 9.683, 10.059], [7.624, 9.683, 10.059], [3.049, 7.042, 10.059], [6.099, 7.042, 10.059], [6.099, 1.761, 10.059], [4.574, 4.401, 10.059], [4.574, -0.88, 10.059], [3.049, 1.761, 10.059], [10.673, 14.965, 10.059], [1.525, -0.88, 10.059], [6.098, 14.084, 7.792], [9.148, 8.802, 7.792], [7.623, 11.443, 7.792], [7.623, 6.161, 7.792], [6.098, 8.802, 7.792], [6.098, 3.52, 7.792], [4.573, 6.161, 7.792], [4.573, 0.88, 7.792], [3.049, 3.52, 7.792], [10.672, 16.725, 7.792], [1.524, 0.88, 7.792], [9.148, 14.084, 7.792], [7.623, 16.725, 7.792], [9.148, 15.845, 6.618], [7.623, 13.204, 6.618], [10.672, 13.204, 6.618], [6.098, 10.563, 6.618], [9.148, 10.563, 6.618], [4.574, 7.922, 6.618], [7.623, 7.922, 6.618], [3.049, 5.281, 6.618], [6.098, 5.281, 6.618], [1.524, 2.641, 6.618], [4.574, 2.641, 6.618], [12.197, 15.845, 6.618], [3.049, -0.0, 6.618], [7.623, 14.965, 5.5], [6.098, 12.324, 5.5], [9.148, 12.324, 5.5], [4.574, 9.683, 5.5], [7.623, 9.683, 5.5], [3.049, 7.042, 5.5], [6.098, 7.042, 5.5], [6.098, 1.761, 5.5], [4.574, 4.401, 5.5], [4.574, -0.88, 5.5], [3.049, 1.761, 5.5], [10.672, 14.965, 5.5], [9.148, 17.606, 5.5], [8.779, 10.554, 19.602], [9.566, 6.878, 19.674], [11.549, 15.494, 19.575], [12.364, 11.704, 19.633], [14.393, 20.499, 19.614], [15.252, 16.658, 19.577], [18.166, 21.566, 19.597], [11.023, 9.286, 22.596], [7.313, 8.164, 22.602], [13.844, 14.196, 22.566], [10.139, 13.062, 22.584], [16.679, 19.11, 22.576], [12.973, 17.974, 22.563], [15.817, 22.877, 22.589], [8.729, 10.615, 25.459], [9.6, 6.842, 25.459], [11.561, 15.519, 25.459], [12.432, 11.746, 25.459], [14.392, 20.424, 25.459], [15.264, 16.651, 25.459], [18.095, 21.555, 25.459], [11.016, 9.294, 28.233], [7.313, 8.162, 28.233], [13.848, 14.199, 28.233], [10.145, 13.067, 28.233], [16.679, 19.103, 28.233], [12.976, 17.971, 28.233], [15.808, 22.876, 28.233]]}, "work_of_adhesion_is_capped": "The calculated work to part is larger than the metal's own work of cohesion, so the work of adhesion is the latter. The work to part is the interface's, and a margin of under about 0.1 J/m² doesn't settle which would break first.", "run_times": ["search of a film's placings with PET-MAD (132 atoms): 77 s on 16 vCPUs (AMD EPYC).", "r²SCAN+rVV10 relaxation of a slab, 5 runs (28 to 132 atoms): 59 to 502 s each on 16 vCPUs (AMD EPYC, Intel Xeon)."]}